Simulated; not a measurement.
{"formula": "Ti2VNi12Al", "space_group": "P-6m2", "property": "Bader charges", "method": {"name": "r²SCAN, with Bader's analysis of the density", "program": "our DFT code", "known_error": "In our tests on over 100 crystals, our DFT code's and VASP's mean charges of an element differed by 0.01 e in the median, and by about 0.3 e at most, in perchlorates, where our DFT code's match a calculation with all the electrons."}, "notes": ["Sites are numbered by element in the order of the structure's list, and are given only where an element's atoms differ by 0.05 e or more.", "A Bader charge is not an oxidation state: in a salt it's usually smaller, and in an alloy it also counts how the atoms share the space.", "Our own script averages the atoms' charges, and gives any maximum of the density on a bond between two like atoms of a non-metal or metalloid to those atoms.", "Electrons between the atoms, as in an electride, count as an atom's unless the density has a maximum there."], "structure": {"cell": {"a": 5.019, "c": 8.161}, "sites": [["Ti", "2g", 0, 0, 0.251], ["V", "1c", "1/3", "2/3", 0], ["Ni", "3j", 0.828, 0.172, 0], ["Ni", "3k", 0.1721, 0.8279, 0.5], ["Ni", "6n", 0.4982, 0.5018, 0.2467], ["Al", "1f", "2/3", "1/3", 0.5]], "relaxed_in": "r²SCAN", "starting_structure": "a calculated one, made by putting other elements into a structure from the Materials Project or the Crystallography Open Database and relaxing it with the learned potential PET-OMat"}, "values": {"mean_charges_e": {"Ti": 1.46, "V": 1.18, "Ni": -0.51, "Al": 2.01}, "charges_of_unlike_sites_e": {"Ni1": -0.43, "Ni2": -0.62, "Ni3": -0.49}, "mean_basin_volumes_Å3": {"Ti": 8.8, "V": 9.1, "Ni": 12.2, "Al": 5.3}}, "ground_state": {"method": "r²SCAN", "program": "our DFT code", "energy_above_hull_meV_per_atom": 5, "magnetic_order": "none"}, "run_times": {"this_property": ["Our DFT code, r²SCAN single point with Bader charges (16 atoms, 600 k-points): 81 s on 4 vCPUs (AMD EPYC)."]}}